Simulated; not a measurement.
{"formula": "TaSbSe4", "space_group": "C2/m", "property": "orbital make-up of the electronic states", "method": {"name": "r²SCAN+rVV10, with Löwdin's projections of the states", "program": "our DFT code", "known_error": "In our tests on 61 crystals, our DFT code and VASP agreed within 0.05 eV on a centre and 1 point on a share nine times in ten, but another choice of orbitals often changes a share by 10 to 60% of itself, and typically moves a centre by 0.1 eV, or by 0.3 for an early metal's d and 0.7 for a metal's p."}, "notes": ["Our DFT code projects the states on free atoms' orbitals, made orthogonal by Löwdin's method, and our own script averages over energy, so counts and shares are approximate.", "A shell's centre is the mean energy of the middle 80% of its filled states, over all its element's atoms, and its marks are the means around their 10% and 90% points. Its count includes its share of the bonds, so a formally empty shell has one too.", "Energies are from the Fermi level, and states are counted down to −17 eV. A shell may have gaps between its marks, so its centre is a mean and needn't be a level. Weight in a distant band can pull a mark far out, and the centre too.", "Densities of states are of both spins, and are converged to about 5%, except beside narrow peaks and in dips. Those at the Fermi level are averaged over about 0.1 eV, so beside a steep edge they take in its tail.", "The rest of the states lies in shells that aren't named, such as most elements' outer s, or in no orbital, as between the atoms. Most metals' empty p shells aren't projected on, so their neighbours' counts and shares take in part of that weight.", "These states are calculated without spin–orbit coupling, which would split Sb 5p, Se 4p and Ta 5d."], "structure": {"cell": {"a": 13.728, "b": 3.722, "c": 6.811, "beta": 118.04}, "sites": [["Ta", "2a", 0, 0, 0], ["Sb", "2d", 0, 0.5, 0.5], ["Se", "4i", 0.1277, 0, 0.8211], ["Se", "4i", 0.3758, 0, 0.7262]], "relaxed_in": "r²SCAN+rVV10", "starting_structure": "a calculated one from the Alexandria database"}, "values": {"filled_shells": {"Ta 5d": {"electrons_per_atom": 3.6, "centre_eV": null, "lower_mark_eV": null, "upper_mark_eV": -1.0}, "Sb 5s": {"electrons_per_atom": 1.8, "centre_eV": -8.89, "lower_mark_eV": -14.2, "upper_mark_eV": -1.4}, "Sb 5p": {"electrons_per_atom": 2.4, "centre_eV": null, "lower_mark_eV": null, "upper_mark_eV": -2.4}, "Se 4p": {"electrons_per_atom": 4.4, "centre_eV": -3.19, "lower_mark_eV": -5.6, "upper_mark_eV": -1.2}}, "states_at_the_fermi_level_per_eV_per_atom": 0.18, "mean_states_per_eV_per_atom_in_ranges_from_the_fermi_level": {"−1.5 to 0 eV": 0.39, "−0.3 to 0 eV": 0.14, "0 to 0.3 eV": 0.15, "0 to 1.5 eV": 0.41}, "shares_at_the_fermi_level_percent": {"Ta 5d": 56, "Se 4p": 31, "Sb 5s": 5, "Sb 5p": 2, "the rest": 6}, "states_at_the_fermi_level_per_eV_per_atom_of_its_element": {"Ta 5d": 0.6, "Sb 5s": 0.058, "Sb 5p": 0.021, "Se 4p": 0.082}}, "ground_state": {"method": "r²SCAN+rVV10", "program": "our DFT code", "energy_above_hull_meV_per_atom": 21, "magnetic_order": "none"}, "notes_on_the_results": {"notes": ["Part of Ta 5d lies far down, among the s bands, which pull its lower mark down to −9.5 eV, and can pull its centre too, which comes out at −3.54 eV, so neither is given as a value.", "Part of Sb 5p lies far down, among the s bands, which pull its lower mark down to −13.4 eV, and can pull its centre too, which comes out at −5.38 eV, so neither is given as a value.", "Within 1.5 eV of the Fermi level the density of states, per eV and atom and averaged over about 0.1 eV, is highest (0.71) at the lower end of that range. Within 1.5 eV of the Fermi level it is lowest (0.13) at +0.25 eV."]}, "run_times": {"this_property": ["Our DFT code, r²SCAN+rVV10 single point with density of states (6 atoms, 600 k-points, 3,564-point k-mesh for the density of states): 45 s on 16 vCPUs (AMD EPYC)."]}}